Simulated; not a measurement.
{"film": "amorphous In–Zn oxide (In:Zn = 5:1)", "defect": "an oxygen vacancy", "method": "Plane-wave PAW DFT in VASP 6.6.1, with the potentials In_d, Ga_d_GW, Zn, O and H, at 450 eV, in a periodic amorphous cell of about 72 metal atoms, made self-consistent at the one k-point (¼, ¼, ¼). Each run begins with a rough one in PBEsol, which in a charged cell gives a BRMIX warning, as it starts from neutral atoms. Every run is a single point at a structure that r²SCAN relaxed in our DFT code, in a cell that a learned potential had quenched. A defect's structure is a minimum from a search about one site. It needn't be the lowest there, nor its charge the stable one. The cell has one defect for about 100 O, and a uniform background cancels any charge. Its O are matched to the perfect film's by the least movement, which also names any vacant site, and a distance from the defect is from the nearest of that site and its H. r²SCAN and LAK are meta-GGAs, and HSE06 is a screened hybrid. A quadrupole coupling, as NMR sees it, is C_Q = eQV_zz/h, where V_zz is the largest principal value in size of the electric field gradient at the nucleus, with the atoms at rest and no spin. η is that tensor's asymmetry, from 0 to 1, and near 1 the sign of C_Q means little. Q is 2.85783 for ²H, −25.58 for ¹⁷O, 772 for ¹¹⁵In, 107 for ⁷¹Ga and 122 for ⁶⁷Zn, in mb (Pyykkö, Mol. Phys. 116, 1328, 2018), the last good to 8%. The cores are frozen, so their polarisation is left out. The atoms described are any H, any hydroxyl's O, the nearest metal to any H on metal and, where electrons are trapped, the nearby metal or pair of metals whose spheres gain most s electrons in r²SCAN. Beside an H, those must also match the metals that hold the electrons in our DFT code. If that leaves no O or no metal, the most changed one is added, which is that within 4 Å whose 1s level the defect moves most, up or down. In, Ga and Zn count as bonded to O within 2.65, 2.35 and 2.5 Å, and to H within 2.45, 2.2 and 2.25, and H to O within 1.3.", "film's_making": "The film is modelled by 7 cubic, periodic and stoichiometric cells of 174 atoms, with no surface and no hydrogen of their own. A learned potential cooled each from a melt, at 30 K/ps from 1,900 to 700 K, at no pressure. Most compositions were cooled more slowly, but those like this one then tend to crystallise. 1 more of this film's cells was dropped for beginning to crystallise. r²SCAN relaxed the cells to zero pressure, though a cube keeps a shear stress of about 1 GPa, and aged them: it put a vacancy (neutral, and +2) or a proton at each O, or a hydride beside each metal atom, relaxed, undid that and relaxed again, and kept any form that was over 0.04 eV lower with no O–O or metal–metal bond. A wider search can still find lower ones. A sputtered or ALD film isn't made so, and its structure may differ.", "known_errors": "Against PySCF's r²SCAN with all electrons in 11 small molecules, the gradients at In, Ga and Zn were on average 10 to 12% too small with the usual potentials, and 2 to 4% with semicore ones, which free the next s and p shells. With either they were about 4% too small at O, and 3% too large at H. In four cells of amorphous InGaZnO₄, semicore potentials raised In's by 10%, Ga's by 9% and Zn's by 4%. No value here is corrected for that. In five defects' cells with the usual potentials, a cutoff of 600 eV or four k-points moved an element's in r²SCAN by under 1% on average. No larger cell was tried, and no second code has repeated a film.", "lab_check": "Against seven measured couplings of Zn, Ga and O in crystalline oxides and hydroxides, r²SCAN's median miss was 20%, which misses our bar of 15%, LAK's 20% and HSE06's 18%. r²SCAN's were 20 to 26% too small at three Ga, 43% at the one Zn, and up to 17% too large at three O. With semicore potentials, which we tried afterwards, its median miss was 18%. We found none at In or H, or in a film.", "series": "Quadrupole couplings: oxygen vacancies in amorphous In–Zn oxide (In:Zn = 5:1)", "cell": {"name": "cell 5, site 153", "atoms_with_no_defect": "In60 Zn12 O102", "side_Å": 13.24, "film's_density_g/cm³": 6.63}, "charge": "+2", "metals_about_the_vacant_site_in_the_perfect_film": "In3", "atoms_within_4_Å_of_the_defect_or_described_below,_by_their_numbers_in_this_cell,_xyz_in_Å": "the vacant site: 0.00 0.00 0.00; O 126: -0.38 1.05 1.95; O 129: -1.31 0.47 -1.95; In 29: 0.60 1.48 -1.88; In 42: -2.59 0.46 -0.15; In 44: 1.51 -2.13 0.39; O 95: 0.38 -2.47 -1.40; O 172: 2.46 1.26 -0.95; O 158: -0.11 -2.69 1.54; O 109: 2.28 -0.48 2.06; O 169: -2.93 -1.56 0.30; O 153: 1.40 -0.19 -3.03; O 128: 0.05 3.27 -0.87; In 12: -0.28 -1.46 -3.06; In 18: -0.95 2.96 1.47; O 144: -2.46 2.54 0.06; O 156: 3.36 -1.29 -0.28; In 1: 3.52 0.64 0.71; In 45: -1.75 0.07 3.23; In 53: 1.36 0.89 3.34; O 103: -3.37 0.58 1.83", "nuclei": [{"nucleus": "¹⁷O of atom 129", "is": "the most changed O within 4 Å", "neighbours_(and_how_many_O_each_metal_has)": "In at 2.17 Å (5 O), In at 2.20 Å (5 O), In at 2.29 Å (5 O), In at 2.45 Å (5 O)", "from_the_defect_Å": 2.4, "in_the_perfect_film": "In at 2.18 Å (6 O), In at 2.23 Å (5 O), In at 2.28 Å (6 O), In at 2.29 Å (6 O)", "moved_from_there_Å": 0.36, "in_the_perfect_film_in_r²SCAN": {"C_Q_MHz": 2.09, "η": 1.0}, "C_Q_MHz": {"r²SCAN": 2.59, "LAK": 2.44, "HSE06": 2.76}, "η": {"r²SCAN": 0.54, "LAK": 0.47, "HSE06": 0.59}}, {"nucleus": "¹¹⁵In of atom 29", "is": "the most changed metal within 4 Å", "neighbours": "O at 2.08, 2.09, 2.12, 2.17 and 2.19 Å; nearest metal Zn at 3.26 Å", "from_the_defect_Å": 2.47, "in_the_perfect_film": "O at 2.13, 2.16, 2.17, 2.20, 2.20 and 2.28 Å; nearest metal In at 3.18 Å", "moved_from_there_Å": 0.33, "in_the_perfect_film_in_r²SCAN": {"C_Q_MHz": 52, "η": 0.62}, "C_Q_MHz": {"r²SCAN": -91, "LAK": -89, "HSE06": -96}, "η": {"r²SCAN": 0.98, "LAK": 0.99, "HSE06": 0.99}}], "other_atoms_within_4_Å": {"columns": "the atom (and its neighbours), its distance from the defect in Å, C_Q in MHz in the perfect film in r²SCAN, the same here in r²SCAN, LAK and HSE06, and η here in r²SCAN", "rows": ["O 126 (In3) 2.24 5.22 2.63 -2.37 2.86 0.95", "In 42 (5 O, was 6 O) 2.63 196 380 375 400 0.31", "In 44 (5 O, was 6 O) 2.64 104 -246 -244 -261 0.61", "O 95 (In3) 2.86 4.46 5.45 5.00 5.80 0.20", "O 172 (In4) 2.92 -3.24 3.74 3.55 3.90 0.93", "O 158 (In3) 3.10 5.30 5.94 5.54 6.25 0.66", "O 109 (In3Zn) 3.11 3.15 3.18 3.00 3.37 0.84", "O 169 (In3Zn) 3.33 -1.93 -2.38 -2.20 -2.56 0.65", "O 153 (In4) 3.35 -2.74 -2.82 -2.67 -2.98 0.25", "O 128 (In3Zn) 3.39 2.10 2.53 2.42 2.63 0.50", "In 12 (5 O) 3.40 63 246 244 257 0.42", "In 18 (5 O) 3.44 255 -289 -287 -306 0.73", "O 144 (In4) 3.53 2.36 2.56 2.51 2.64 0.94", "O 156 (In4) 3.61 -2.69 -3.09 -2.95 -3.21 0.80", "In 1 (5 O, was 4 O) 3.65 353 307 303 325 0.81", "In 45 (5 O) 3.67 246 168 165 178 0.37", "In 53 (5 O) 3.72 174 -250 -250 -267 0.55", "O 103 (In3Zn) 3.88 3.22 2.57 2.46 2.69 0.75"]}, "run_times": ["r²SCAN ground state, with core levels and field gradients, in VASP, 2 runs (173 to 174 atoms): 475 to 569 s each on 16 vCPUs (AMD EPYC).", "LAK ground state, with core levels and field gradients, in VASP (173 atoms): 462 s on 16 vCPUs (AMD EPYC).", "HSE06 ground state, with core levels and field gradients, in VASP (173 atoms): 2,324 s on 16 vCPUs (AMD EPYC)."]}